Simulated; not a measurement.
{"formula": "Sr2Nb5O9", "space_group": "P4/mmm", "property": "barrier to an atom's migration", "of": {"atom": "O", "mechanism": "vacancy", "path": "the easiest that leads in all three directions"}, "method": {"name": "r²SCAN in a supercell, on paths from nudged elastic bands in the learned potential PET-MAD", "program": "The DFT code, with UPET 0.3.1 and ASE 3.30 for the paths", "known_error": ""}, "notes": ["The barrier is the least energy, above the lowest form of one isolated vacancy, at which the hops that were found join into one network in three directions. The energy to make the vacancy, its binding to other defects, and zero-point motion are left out.", "The supercell has 128 atoms and repeats every 11.7 Å, with the crystal's lattice held. The vacancy is neutral, since the crystal is a metal.", "The potential's own figures come from structures that the learned potential PET-MAD relaxed and DFT didn't. The potential was trained on r²SCAN.", "An element's sites are numbered in the order in which the structure lists them.", "The search follows a limited number of forms and hops, and can miss a lower path.", "Fixed settings of the search for hops, unless a run says otherwise: BFGS relaxes the defect's forms to 0.015 eV/Å or for 150 steps, whichever comes first. Each hop is first relaxed halfway along, in up to 5 of the roomiest ways past the atoms in between. Only hops that may bear on a barrier, and a few more, get a band, by one of those ways. Another way gets one only if its middle lies below that band's top, so a lower way can be missed. A band starts with 5 to 9 images between its ends, and has springs of 1 eV/Å² and the improved tangent. FIRE moves it to 0.3 eV/Å or for 25 steps, and then, with its top image climbing and looser limits for the others, to 0.04 eV/Å or for 80 steps. A band that passes a resting place is split there. A top image that hasn't settled is then moved on its own, by BFGS. A hop is given up if its ends relax to other places, if over 0.12 eV/Å is left on its top image, or if an atom jumps over 2.2 Å between images. In a larger cell BFGS relaxes each form and saddle to 0.01 eV/Å or for 110 steps, with a saddle kept from moving along its unstable mode, or along its band if none is found. It counts as lost there if its fastest atom's distance to one of its 4 nearest neighbours changes by over 0.3 Å. Any band still running 120 minutes into the search is stopped, and so is any relaxation at 180 minutes.", "Fixed settings of the denser bands in PET-MAD: up to 12 hops that still have no saddle, and may decide the easiest path or the barrier that was asked for, get such bands from two starts, and keep the lower. Those have 7 to 35 images between their ends, whatever number the run has set, and springs of 5 eV/Å². FIRE moves them whole for up to 250 steps, and only then do their top images climb, by BFGS. They are given up 220 minutes into the search, and in this potential the search's other two limits on time are 180 minutes longer than usual.", "Fixed settings of DFT's correction of a hop: it takes up to 10 quasi-Newton steps, which start from the potential's force constants and move no atom over 0.2 Å. They end once the next is predicted to change the energy by under 0.02 eV, or 0.06 after the last that is allowed, and that change is added. A saddle whose first forces reach 0.15 eV/Å (rms) is also tested by a step off it, if any step is left."], "caution": "Some of these results are doubtful; see the notes after them.", "structure": {"cell": {"a": 4.15, "c": 12.038}, "sites": [["Sr", "2g", 0, 0, 0.1697], ["Nb", "1c", 0.5, 0.5, 0], ["Nb", "2e", 0, 0.5, 0.5], ["Nb", "2h", 0.5, 0.5, 0.3353], ["O", "1b", 0, 0, 0.5], ["O", "2f", 0, 0.5, 0], ["O", "2h", 0.5, 0.5, 0.1612], ["O", "4i", 0, 0.5, 0.3226]], "relaxed_in": "r²SCAN", "starting_structure": "a measured one from the Crystallography Open Database"}, "values": {"barrier_in_all_three_directions_eV": 2.63, "hops_calculated_in_DFT": [{"between": "O3 and O4", "length_Å": 2.84, "direction": "in the ac plane", "saddle_above_the_lowest_form_eV": 1.83}, {"between": "O1 and O4", "length_Å": 2.98, "direction": "in the bc plane", "saddle_above_the_lowest_form_eV": 2.63}], "energy_above_the_lowest_form_eV": {"O3": 0.0, "O1": 0.21}, "neighbours_of_the_moving_atom": {"at_the_limiting_saddle": "3 Nb at 2.06 to 2.36 Å, 2 more Nb at 2.49 Å and 1 Sr at 2.87 Å", "nearest_other_atom_there": "O at 2.54 Å", "nearest_Nb_there_had_they_not_moved": "1.90 to 2.48 Å", "nearest_Nb_when_it_is_on_its_lattice_site": "3 at 2.08 to 2.14 Å"}, "by_the_learned_potential_alone": {"barrier_in_all_three_directions_without_size_correction_eV": 2.28, "energies_along_the_limiting_hop_without_size_correction_eV": [0.0, 0.06, 0.49, 1.76, 2.28, 1.08, 0.46], "limiting_hop_bows_by_Å": 0.4}}, "ground_state": {"method": "r²SCAN", "program": "dft", "energy_above_hull_meV_per_atom": 17, "magnetic_order": "none"}, "notes_on_the_results": {"notes": ["As the potential relaxes it in this supercell, without DFT, the vacancy is lowest at O1. It is 0.10 eV higher at O3, 0.46 eV higher at O4 and 0.77 eV higher at O2.", "The potential's figures are counted from its own lowest form, which it puts 0.10 eV below the one that is lowest in r²SCAN.", "The path also needs 1 other kind of hop, with a lower saddle, which this calculation left to the potential.", "The barrier isn't corrected for the strain between the defect and its periodic copies, which is often worth 0.1 eV. The potential's correction, from a cell of 256 atoms (16.6 Å), wasn't applied, since the potential misses r²SCAN's energy for a form or saddle here by over 0.2 eV. The potential's own barrier is about the same in both cells, at 2.28 and 2.31 eV.", "On the potential's vacancy and saddle, r²SCAN found forces of 0.26 eV/Å (rms). Relaxing them in r²SCAN moved atoms by up to 0.19 Å. That took 4 steps for the vacancy and 4 steps for the saddle.", "Of 14 candidate hops, the potential has a finished band for 8. The search dropped 1 of the 14 beforehand, for lying over about 5 eV halfway or for sliding to another resting place. With no correction for the cell's size, it has the limiting hop's top at 2.28 eV. The lowest hops that this calculation left to the potential are one from O3 to O2, of 2.84 Å in the ac plane, with its top at 0.95 eV; one from O2 to O2, of 2.93 Å along ⟨110⟩, at 1.39 eV; one from O3 to O3, of 4.15 Å along a, at 2.04 eV. Those with no finished band include one from O2 to O2, of 4.15 Å along a, whose roughly relaxed middle lies at 2.52 eV.", "The easiest path, which crosses the crystal in the ab plane, takes 0.30 eV, by a calculation that rests partly on structures which only the potential relaxed.", "In the supercell the potential has 0.95 eV for the saddle that limits its own easiest path, and on the same structures, with no atom moved, a second potential, PET-OMat, has 0.22 eV."]}, "run_times": {"this_property": ["The learned potential PET-MAD, relaxations and nudged elastic bands for a vacancy's hops, then single points of the smaller cell in PET-OMat (127 atoms, at least 8 paths, minima and saddles relaxed again with 255 atoms): 73 min on 16 vCPUs (AMD EPYC).", "The learned potential PET-MAD, finite-difference Hessian to precondition DFT's steps, 4 runs (127 atoms): 3.0 to 4.5 min each on 4 vCPUs (AMD EPYC), summing to 15 min.", "r²SCAN single point, 20 runs (127 atoms, 36 k-points): 64 s to 4.3 min each on 16 vCPUs (AMD EPYC), summing to 49 min.", "Together these used 34 vCPU-hours."]}}